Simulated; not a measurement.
{"property": "hyperfine couplings of a paramagnetic defect, as ESR and ENDOR would see them", "host": "wurtzite AlN", "formula": "AlN", "defect": "Ca on a site of Al next to Sc on a site of Al", "symbol": "Ca_Al–Sc_Al", "charge": 0, "spin_S": "1/2", "method": "Every coupling is calculated by DFT, and not measured, in the plane-wave PAW program VASP 6.6.1 (a patched build), with the tensors as in Szász, Hornos, Marsman and Gali (Phys. Rev. B 88, 075202). Each is under its method's name: the screened hybrid HSE06; DD-PBE0, an unscreened hybrid with a share of 1/ε∞ = 0.236 of exact exchange (with ε∞ from r²SCAN in our DFT code); the meta-GGA r²SCAN; or the GGA PBEsol. With less exact exchange a trapped carrier tends to spread further. The cell has 160 sites, on r²SCAN's lattice from our DFT code, with the Γ point alone, a cutoff of 400 eV and the PAW files Al_GW, Ca_sv_GW, N and Sc_sv. The starting structure and the spin came from an earlier search over sites, shapes and spins, in r²SCAN and HSE06 in our DFT code. HSE06 relaxed it at that spin, aiming at forces under 0.05 eV/Å. Each method was then made self-consistent at that one structure and spin, from HSE06's orbitals. To show the one k-point's error, which is probably smaller in the hybrids, PBEsol was also run on a 2×2×2 Monkhorst–Pack mesh. The contact term includes VASP's perturbative term for the core's polarisation at N and Sc, which VASP finds with a GGA's potential in every method. It leaves out the frozen core's polarisation at Al and Ca. The calculation is scalar-relativistic, with no spin–orbit coupling, and so has no g shift and no orbital term. It has no vibrations either. Nuclear spins, moments and abundances are from EasySpin's table, after Stone (IAEA INDC(NDS)-0658 and 0650).", "lab_check": "For nuclei other than transition-metal guests' own, the method passed its check against 73 measured couplings of 45 centres: HSE06's median error in a coupling's size was 7%, with 65 within 30%. DD-PBE0's was 7%, r²SCAN's 10% and PBEsol's 19%. HSE06's median error in 16 measured quadrupole couplings' sizes was 8%, and 58 of 71 centres had the point group of their source's model. Signs weren't checked, and many of the measured values were read from abstracts or from others' tables. Another 8 measured centres have no finished calculation.", "known_error": "In tests in HSE06 on a few centres, the largest coupling of the atom with the most spin changed by up to 7% in a cell twice as large (5 centres, in SiC, AlN, Si₃N₄ and HfO₂), by up to 3% with a higher cutoff and finer grids (9 centres), and by under 1% when relaxed further (10). In the first two of those tests, weaker couplings changed by up to 11% and 6%. All of those were at the Γ point. For five more centres in smaller cells of InGaZnO₄, In₂O₃ and ZnO, three of them at a mean-value point, the higher cutoff and finer grids changed none by over 4%. In narrower gaps the spin reaches further, and the errors are larger: for Se⁺ in Si, in PBEsol, 512 sites on a mesh changed the nearest Si's coupling by about 20%, and a weaker one by over a factor of two. Each PAW file was tested on a few small radicals or free ions, against all-electron X2C in PySCF in the same functional, with the coupling's operator by our own code. Each isotope below has VASP's error in a for the worst test with s-like spin, and for the worst with pure p or d spin, whose a comes from polarisation alone, where there was such a test. Those errors are percentages of the all-electron HSE06 value, and a positive one lies on the side away from zero. With p or d spin, much of r²SCAN's and PBEsol's difference from HSE06 in a is this error in the core's treatment, so b and the atoms' spins compare the functionals more fairly. The field gradients weren't tested in that way. Quadrupole couplings of B, Zn, Ga, Ge and In may be somewhat off. Searching 61 defects again, with three times the random moves, found a lower state at 7 of their 183 stable charges (4%).", "definitions": "Couplings are for H = S·A·I, with the state's whole spin S, and include the sign of the isotope's magnetic moment. The isotropic part a is the contact term. The axial part b is half of the dipolar principal value of largest size, so an axial tensor has a + 2b along its axis and a − b across it. At g = 2, 28.0 MHz splits a line by 1 mT. Vzz is the electric field gradient's principal value of largest size, and η is |Vxx − Vyy|/|Vzz|. In the methods other than HSE06, b and Vzz are from the principal values whose axes lie nearest to HSE06's. An atom's spin is the net spin, in electrons, of all the space that is nearer to it than to any other atom, so a vacancy's is shared among its neighbours. The parts by angular momentum are those within its PAW sphere, which misses much of a diffuse orbital and can take in some of a neighbour's. Places are in Å from the defect's middle. They and the axes are in the Cartesian frame of the primitive cell below. A small v is a vacancy.", "notes": ["The quadrupole coupling of Al may be somewhat too small, through its PAW file."], "structure_in_HSE06": {"in_words": "One Ca lies on a 4-fold site of Al, with 4 N at 2.18 to 2.23 Å. One Sc lies on a 4-fold site of Al, with 5 N at 2.01 to 2.88 Å. Those two atoms are 3.18 Å apart.", "atoms_as_element_x_y_z_spin": ["Ca -0.85 -0.45 1.26 0.05", "Sc 0.85 0.45 -1.26 0.00", "N 1.02 0.55 0.74 0.01", "N 2.52 -0.58 -1.81 0.00", "N 0.81 2.42 -1.81 0.00", "N -0.91 -0.56 -1.71 0.01", "N -0.75 -2.54 0.66 0.01", "N -0.76 -0.47 3.49 0.01", "N -2.68 0.64 0.60 0.75"]}, "spin_on_all_atoms_by_element": {"HSE06": {"Al": -0.01, "Ca": 0.05, "N": 0.96, "Sc": 0.0}, "DD-PBE0": {"Al": 0.0, "Ca": 0.05, "N": 0.96, "Sc": 0.0}, "r²SCAN": {"Al": -0.01, "Ca": 0.05, "N": 0.96, "Sc": 0.0}, "PBEsol": {"Al": 0.02, "Ca": 0.05, "N": 0.94, "Sc": 0.0}, "PBEsol on the mesh": {"Al": 0.02, "Ca": 0.05, "N": 0.94, "Sc": 0.0}}, "isotopes": {"⁴³Ca": {"I": "7/2", "γ/2π_MHz/T": -2.869, "Q_barn": -0.0408, "natural_abundance_percent": 0.135, "tests_on_radicals": {"with s-like spin": {"all_electron_a_in_HSE06_MHz": -299, "VASP's_error_percent": {"HSE06": 2, "r²SCAN": 3, "PBEsol": 3}}, "VASP's_error_in_b_in_HSE06_percent": -3}}, "⁴⁵Sc": {"I": "7/2", "γ/2π_MHz/T": 10.359, "Q_barn": -0.22, "natural_abundance_percent": 100.0, "tests_on_radicals": {"with pure d spin": {"all_electron_a_in_HSE06_MHz": -230, "VASP's_error_percent": {"HSE06": 3, "r²SCAN": -24, "PBEsol": 4}}, "with s-like spin": {"all_electron_a_in_HSE06_MHz": 1569, "VASP's_error_percent": {"HSE06": -4, "r²SCAN": 1, "PBEsol": -4}}, "VASP's_error_in_b_in_HSE06_percent": 13}}, "¹⁴N": {"I": "1", "γ/2π_MHz/T": 3.078, "Q_barn": 0.02044, "natural_abundance_percent": 99.632, "tests_on_radicals": {"with s-like spin": {"all_electron_a_in_HSE06_MHz": 127, "VASP's_error_percent": {"HSE06": 2, "r²SCAN": 13, "PBEsol": 5}}, "with pure p spin": {"all_electron_a_in_HSE06_MHz": 26.2, "VASP's_error_percent": {"HSE06": 6, "r²SCAN": 67, "PBEsol": 22}}, "VASP's_error_in_b_in_HSE06_percent": 3}}, "²⁷Al": {"I": "5/2", "γ/2π_MHz/T": 11.103, "Q_barn": 0.1466, "natural_abundance_percent": 100.0, "tests_on_radicals": {"with s-like spin": {"all_electron_a_in_HSE06_MHz": 640, "VASP's_error_percent": {"HSE06": -1, "r²SCAN": -5, "PBEsol": 0}}, "with pure p spin": {"all_electron_a_in_HSE06_MHz": -118, "VASP's_error_percent": {"HSE06": 4, "r²SCAN": 11, "PBEsol": -4}}, "VASP's_error_in_b_in_HSE06_percent": 0}}}, "about_the_shells": "No symmetry was imposed on the runs. The approximate point group has those of the crystal's operations that keep the nearby atoms within 0.07 Å (0.2 Å in a flexible network, if its bonds match), and the main spins and their couplings within 15%, in HSE06 or on a mesh if one was run. Spins and tensors are averaged over it, since the supercell and its k-point often have less symmetry than the defect. Where they split like nuclei by more than that, the group found is too low. A shell is the nuclei of one element that lie about as far from the defect's middle and whose principal values match within about 5% of the largest, by symmetry or by chance. Its values are their mean, and its place, neighbours and axis are those of one of them. Only the defect's own atoms, those with the most spin and the most strongly coupled are given, and none that lies nearly as close to the defect's image in the next cell. The values are for one frozen structure, whose spin can be gathered on fewer atoms than ESR finds. A real centre that hops or tunnels between like distortions shows their average, and one on another of the host's sites may differ.", "approximate_point_group": "C1", "shells": [{"nucleus": "⁴³Ca", "count": 1, "role": "the defect's own", "place_Å": "-0.85 -0.45 1.26", "from_the_nearest_atom_with_the_most_spin_Å": 2.23, "neighbours": "4 N at 2.18 to 2.23 Å", "spin_on_each_atom": {"HSE06": 0.047, "DD-PBE0": 0.047, "r²SCAN": 0.046, "PBEsol": 0.046, "PBEsol on the mesh": 0.046}, "spin_in_its_sphere_in_HSE06": {"s": 0.004, "p": 0.014, "d": 0.031}, "isotropic_a_MHz": {"PBEsol": 6.78, "PBEsol on the mesh": 3.12}, "axial_b_MHz": {"HSE06": -8.12, "DD-PBE0": -8.14, "r²SCAN": -8.32, "PBEsol": -8.48, "PBEsol on the mesh": -7.64}, "principal_values_in_HSE06_MHz": [-30.2, -5.92, -5.82], "axis_of_b_in_HSE06": "0.84 -0.47 0.26", "quadrupole_coupling_eQVzz/h_MHz": {"HSE06": -3.84, "DD-PBE0": -3.85, "r²SCAN": -3.6, "PBEsol": -3.52, "PBEsol on the mesh": -3.07}, "η_in_HSE06": 0.31}, {"nucleus": "⁴⁵Sc", "count": 1, "role": "the defect's own", "place_Å": "0.85 0.45 -1.26", "from_the_nearest_atom_with_the_most_spin_Å": 4.0, "neighbours": "5 N at 2.01 to 2.88 Å", "spin_on_each_atom": {"HSE06": 0.001, "DD-PBE0": 0.001, "r²SCAN": 0.001, "PBEsol": 0.003, "PBEsol on the mesh": 0.002}, "spin_in_its_sphere_in_HSE06": {"d": 0.001}, "isotropic_a_MHz": {"HSE06": -0.58, "DD-PBE0": -0.52, "r²SCAN": -0.44, "PBEsol": -0.46, "PBEsol on the mesh": -0.35}, "core's_part_of_a_in_HSE06_MHz": -0.07, "axial_b_MHz": {"HSE06": 0.28, "DD-PBE0": 0.28, "r²SCAN": 0.26, "PBEsol": 0.04, "PBEsol on the mesh": 0.0}, "principal_values_in_HSE06_MHz": [-0.97, -0.76, -0.02], "axis_of_b_in_HSE06": "0.87 0.13 -0.47", "quadrupole_coupling_eQVzz/h_MHz": {"HSE06": -9.69, "DD-PBE0": -9.72, "r²SCAN": -9.73, "PBEsol": -9.14, "PBEsol on the mesh": -9.27}, "η_in_HSE06": 0.35}, {"nucleus": "¹⁴N", "count": 1, "role": "the one with the most spin in HSE06", "place_Å": "-2.68 0.64 0.60", "neighbours": "3 Al at 1.90 to 1.93 Å and 1 Ca at 2.23 Å", "spin_on_each_atom": {"HSE06": 0.751, "DD-PBE0": 0.748, "r²SCAN": 0.686, "PBEsol": 0.539, "PBEsol on the mesh": 0.528}, "spin_in_its_sphere_in_HSE06": {"s": 0.018, "p": 0.493}, "isotropic_a_MHz": {"HSE06": 23.4, "DD-PBE0": 22.8, "r²SCAN": 41.9, "PBEsol": 15.0, "PBEsol on the mesh": 14.4}, "core's_part_of_a_in_HSE06_MHz": -35.5, "axial_b_MHz": {"HSE06": 35.7, "DD-PBE0": 35.6, "r²SCAN": 33.4, "PBEsol": 25.4, "PBEsol on the mesh": 24.8}, "principal_values_in_HSE06_MHz": [94.7, -12.3, -12.3], "axis_of_b_in_HSE06": "0.84 -0.47 0.29", "quadrupole_coupling_eQVzz/h_MHz": {"HSE06": 5.12, "DD-PBE0": 5.1, "r²SCAN": 4.56, "PBEsol": 3.28, "PBEsol on the mesh": 3.16}, "η_in_HSE06": 0.01}, {"nucleus": "²⁷Al", "count": 1, "place_Å": "-3.98 -0.51 1.37", "from_the_nearest_atom_with_the_most_spin_Å": 1.9, "neighbours": "4 N at 1.85 to 1.90 Å", "spin_on_each_atom": {"HSE06": -0.005, "DD-PBE0": -0.005, "r²SCAN": -0.006, "PBEsol": -0.002, "PBEsol on the mesh": -0.001}, "spin_in_its_sphere_in_HSE06": {"s": -0.003, "p": -0.006, "d": 0.003}, "isotropic_a_MHz": {"HSE06": -28.6, "DD-PBE0": -28.5, "r²SCAN": -26.7, "PBEsol": -19.8, "PBEsol on the mesh": -19.7}, "axial_b_MHz": {"HSE06": 0.9, "DD-PBE0": 0.89, "r²SCAN": 0.59, "PBEsol": 0.47, "PBEsol on the mesh": 0.47}, "principal_values_in_HSE06_MHz": [-29.9, -29.1, -26.8], "axis_of_b_in_HSE06": "0.69 0.61 -0.38", "quadrupole_coupling_eQVzz/h_MHz": {"HSE06": 6.28, "DD-PBE0": 6.27, "r²SCAN": 5.55, "PBEsol": 4.86, "PBEsol on the mesh": 4.81}, "η_in_HSE06": 0.68}, {"nucleus": "²⁷Al", "count": 1, "place_Å": "-2.34 2.35 1.37", "from_the_nearest_atom_with_the_most_spin_Å": 1.9, "neighbours": "4 N at 1.86 to 1.90 Å", "spin_on_each_atom": {"HSE06": -0.004, "DD-PBE0": -0.004, "r²SCAN": -0.006, "PBEsol": -0.002, "PBEsol on the mesh": -0.002}, "spin_in_its_sphere_in_HSE06": {"s": -0.003, "p": -0.006, "d": 0.003}, "isotropic_a_MHz": {"HSE06": -27.5, "DD-PBE0": -27.3, "r²SCAN": -25.9, "PBEsol": -19.2, "PBEsol on the mesh": -18.5}, "axial_b_MHz": {"HSE06": 0.83, "DD-PBE0": 0.83, "r²SCAN": 0.53, "PBEsol": 0.43, "PBEsol on the mesh": 0.45}, "principal_values_in_HSE06_MHz": [-28.7, -27.9, -25.8], "axis_of_b_in_HSE06": "0.22 0.90 0.39", "quadrupole_coupling_eQVzz/h_MHz": {"HSE06": 6.42, "DD-PBE0": 6.41, "r²SCAN": 5.69, "PBEsol": 5.03, "PBEsol on the mesh": 4.92}, "η_in_HSE06": 0.68}, {"nucleus": "²⁷Al", "count": 1, "place_Å": "-2.40 0.45 -1.30", "from_the_nearest_atom_with_the_most_spin_Å": 1.93, "neighbours": "4 N at 1.85 to 1.93 Å", "spin_on_each_atom": {"HSE06": -0.001, "DD-PBE0": -0.001, "r²SCAN": -0.002, "PBEsol": 0.002, "PBEsol on the mesh": 0.002}, "spin_in_its_sphere_in_HSE06": {"s": -0.002, "p": -0.005, "d": 0.003}, "isotropic_a_MHz": {"HSE06": -20.9, "DD-PBE0": -20.7, "r²SCAN": -20.2, "PBEsol": -14.1, "PBEsol on the mesh": -14.2}, "axial_b_MHz": {"HSE06": 0.93, "DD-PBE0": 0.93, "r²SCAN": 0.71, "PBEsol": 0.68, "PBEsol on the mesh": 0.65}, "principal_values_in_HSE06_MHz": [-22.2, -21.4, -19.0], "axis_of_b_in_HSE06": "-0.36 0.22 0.91", "quadrupole_coupling_eQVzz/h_MHz": {"HSE06": 9.75, "DD-PBE0": 9.74, "r²SCAN": 9.03, "PBEsol": 8.33, "PBEsol on the mesh": 8.26}, "η_in_HSE06": 0.23}, {"nucleus": "¹⁴N", "count": 1, "place_Å": "-5.44 0.43 0.74", "from_the_nearest_atom_with_the_most_spin_Å": 2.78, "neighbours": "4 Al at 1.85 to 1.90 Å", "spin_on_each_atom": {"HSE06": 0.064, "DD-PBE0": 0.065, "r²SCAN": 0.071, "PBEsol": 0.077, "PBEsol on the mesh": 0.078}, "spin_in_its_sphere_in_HSE06": {"s": 0.002, "p": 0.048}, "isotropic_a_MHz": {"HSE06": 4.21, "DD-PBE0": 4.1, "r²SCAN": 5.38, "PBEsol": 2.3, "PBEsol on the mesh": 2.4}, "core's_part_of_a_in_HSE06_MHz": -3.55, "axial_b_MHz": {"HSE06": 3.71, "DD-PBE0": 3.74, "r²SCAN": 4.06, "PBEsol": 4.13, "PBEsol on the mesh": 4.14}, "principal_values_in_HSE06_MHz": [11.6, 0.51, 0.49], "axis_of_b_in_HSE06": "1.00 0.07 -0.05", "quadrupole_coupling_eQVzz/h_MHz": {"HSE06": -0.12, "DD-PBE0": -0.12, "r²SCAN": -0.14, "PBEsol": -0.14, "PBEsol on the mesh": -0.15}, "η_in_HSE06": 0.57}, {"nucleus": "¹⁴N", "count": 1, "place_Å": "-3.89 3.15 0.74", "from_the_nearest_atom_with_the_most_spin_Å": 2.79, "neighbours": "4 Al at 1.86 to 1.90 Å", "spin_on_each_atom": {"HSE06": 0.054, "DD-PBE0": 0.055, "r²SCAN": 0.059, "PBEsol": 0.063, "PBEsol on the mesh": 0.058}, "spin_in_its_sphere_in_HSE06": {"s": 0.002, "p": 0.041}, "isotropic_a_MHz": {"HSE06": 3.61, "DD-PBE0": 3.53, "r²SCAN": 4.5, "PBEsol": 1.77, "PBEsol on the mesh": 1.91}, "core's_part_of_a_in_HSE06_MHz": -3.0, "axial_b_MHz": {"HSE06": 3.16, "DD-PBE0": 3.17, "r²SCAN": 3.42, "PBEsol": 3.39, "PBEsol on the mesh": 3.1}, "principal_values_in_HSE06_MHz": [9.93, 0.46, 0.44], "axis_of_b_in_HSE06": "-0.44 0.90 0.04", "quadrupole_coupling_eQVzz/h_MHz": {"HSE06": 0.09, "DD-PBE0": 0.09, "r²SCAN": 0.1, "PBEsol": 0.12, "PBEsol on the mesh": -0.01}}], "agreement_between_methods": {"about": "Each is against HSE06. The overlap is 1 − Σ|s − s′|/Σ(|s| + |s′|) over all atoms, and is 1 where their spins are the same. The counts and the mean are over the shells above that have a principal value of 5 MHz or more in HSE06, and the mean is of the changes' sizes, in the principal value whose axis lies nearest to that of HSE06's largest. DD-PBE0 has nearly HSE06's share of exact exchange in this host, so their agreement is little test.", "DD-PBE0": {"overlap_of_the_atoms'_spins": 1.0, "shells_with_the_same_sign_of_a": "7 of 7", "same_strongest_shell": true, "mean_change_in_the_largest_principal_value_percent": 1}, "r²SCAN": {"overlap_of_the_atoms'_spins": 0.93, "shells_with_the_same_sign_of_a": "7 of 7", "same_strongest_shell": true, "mean_change_in_the_largest_principal_value_percent": 13}, "PBEsol": {"overlap_of_the_atoms'_spins": 0.79, "shells_with_the_same_sign_of_a": "6 of 7", "same_strongest_shell": true, "mean_change_in_the_largest_principal_value_percent": 31}}, "host_crystal": {"space_group": "P6_3mc", "primitive_cell_Å": ["3.1071 0.0000 0.0000", "-1.5536 2.6908 0.0000", "0.0000 0.0000 4.9789"], "supercell_matrix": [[-4, 0, 0], [1, -2, 2], [2, 5, 0]], "nearest_image_Å": 12.4}, "run_times": ["a rough start in PBEsol or PBEsol+U, an HSE06 relaxation, and the couplings in HSE06 and then in the three other methods, and in PBEsol on a mesh, in VASP (160 atoms): 2,834 s on 16 vCPUs (Intel Xeon)."]}